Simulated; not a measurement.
{"formula": "RbH2SI", "space_group": "Pmma", "property": "relaxed structure and formation energy", "method": {"name": "r²SCAN+rVV10", "program": "dft", "known_error": "On layered crystals in our tests, it missed measured formation enthalpies by 0.08 eV per atom and volumes by 1.9% on average. Its competing phases and elements may have used any of our builds. Put on one zero, their energies agreed within 0.13 meV per atom in nine of ten, but about one magnetic run in fifty ended in another state."}, "notes": ["The values with spin–orbit coupling rest on a further run, with no atom moved. All the others leave it out.", "The hull is built from a list of measured and predicted phases of these elements, in the same method. Most of those were relaxed by a learned potential and then loosely by DFT, which in a few left the potential's cell as it was.", "The formation energy leaves out zero-point energy, which matters with so much hydrogen.", "Our list of phases has no other structure of this formula, so none was compared.", "The gap in r²SCAN+rVV10 is typically 20 to 30% too narrow, by our tests.", "With spin–orbit coupling a gap in r²SCAN+rVV10 is usually too narrow, so it needn't be nearer the real one than the gap without."], "caution": "Some of these results are doubtful; see the notes after them.", "structure": {"cell": {"a": 9.829, "b": 5.34, "c": 5.872}, "sites": [["Rb", "2a", 0, 0, 0], ["H", "4k", 0.25, 0.1852, 0.4207], ["S", "2e", 0.25, 0, 0.579], ["I", "2f", 0.25, 0.5, 0.0545]], "relaxed_in": "r²SCAN+rVV10", "before_relaxation": {"source": "a calculated one, made by putting other elements into a structure from the Materials Project or the Crystallography Open Database and relaxing it with the learned potential PET-OMat", "space_group": "Pmma", "cell": {"a": 9.951, "b": 5.061, "c": 6.905}, "sites": [["Rb", "2a", 0, 0, 0], ["H", "4k", 0.25, 0.1937, 0.4981], ["S", "2e", 0.25, 0, 0.6355], ["I", "2f", 0.25, 0.5, 0.1576]]}}, "values": {"formation_energy_eV_per_atom": -0.755, "energy_above_hull_meV_per_atom": 34, "cohesive_energy_eV_per_atom": 2.76, "band_gap_eV": 4.22, "gap_is_direct": true, "least_direct_gap_eV": 4.22, "density_g_per_cm3": 2.66, "volume_Å3_per_atom": 30.82, "magnetic_order": "none", "formation_energy_with_spin_orbit_eV_per_atom": -0.75, "band_gap_with_spin_orbit_eV": 3.99, "least_direct_gap_with_spin_orbit_eV": 3.99, "dimensions_of_bonding": 2, "is_polar": false, "nearest_neighbours_Å": {"H–S": 1.36, "H–I": 2.73, "Rb–S": 3.49}, "neighbours": {"Rb": "2 S at 3.49 Å and 4 I at 3.64 Å", "H": "1 S at 1.36 Å, facing 1 I at 2.73 Å (S–H···I 171°)", "S": "2 H at 1.36 Å (94° apart) and 2 Rb at 3.49 Å (Rb–S–Rb 90°)", "I": "2 H at 2.73 Å (bonded to other atoms) and 4 Rb at 3.64 Å"}, "lowest_mixture_of_other_formulas": [{"formula": "H2S", "space_group": "Pbcm", "share_of_atoms": 0.6, "formation_energy_eV_per_atom": -0.175, "structure_is_from": "the Materials Project"}, {"formula": "RbI", "space_group": "Fm-3m", "share_of_atoms": 0.4, "formation_energy_eV_per_atom": -1.71, "structure_is_from": "the Materials Project"}], "energy_above_that_mixture_meV_per_atom": 34}, "notes_on_the_results": {"notes": ["DFT reaches this structure both by itself and after a learned potential has taken the relaxation's first steps. No distortion of lower symmetry was looked for, except any that an order of spins or orbitals brings, so the crystal may be unstable against one.", "The crystal's relaxation moved far from the starting structure.", "The strongest bonds, judged by their lengths, form layers, and the shortest contact between those is H–I at 2.73 Å.", "The formation energy is relative to bcc Rb, H₂ molecules, orthorhombic S₈ and solid I₂.", "No moments survive from a start with parallel spins.", "The band gap is direct, at Γ. The valence bands are as high at a point near k = (0.17, 0, 0), to within 0.01 eV. Here k is in the reciprocal axes of the conventional cell."]}, "run_times": {"relaxation_and_ground_state": ["r²SCAN+rVV10 single point, 3 runs (10 atoms): from 9 s (24 k-points) to 17 s (36 k-points, spin-polarised) on 4 vCPUs (Intel Xeon), summing to 41 s.", "r²SCAN+rVV10 relaxation, 4 runs (10 atoms): from 11 s (24 k-points, 2 steps) to 30 s (36 k-points, 10 steps) on 4 vCPUs (Intel Xeon), summing to 77 s.", "r²SCAN+rVV10 relaxation (10 atoms, 120 k-points, 2 steps): 10 s on 16 vCPUs (Intel Xeon).", "r²SCAN+rVV10 single point with band energies (10 atoms, 36 k-points, bands at 72 k-points): 8 s on 16 vCPUs (Intel Xeon).", "r²SCAN+rVV10 single point with band energies (10 atoms, 36 k-points, bands at 4 k-points): 7 s on 4 vCPUs (Intel Xeon).", "r²SCAN+rVV10+SOC single point with band energies, 2 runs (10 atoms, 24 k-points): 12 s (bands at 12 k-points) and 12 s (with a search for the band edges over many further k-points) on 16 vCPUs (Intel Xeon).", "Together these used 20 vCPU-minutes."]}}